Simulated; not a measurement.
{"formula": "Fe4Al", "space_group": "I4/m", "property": "phonon-limited electrical resistivity", "method": {"name": "An attempt at harmonic phonons and their coupling to each spin's electrons by linear response in PBEsol, without spin–orbit coupling", "program": "dft", "known_error": "It leaves out magnons and disorder of the spins, and in our tests it gave 0.24 to 0.79 times the measured resistivities of seven magnets that are ordered at 300 K, and Fe's current a polarisation of 21%, against 77% measured in a film (arXiv:2412.20531)."}, "notes": ["It's in PBEsol since we don't run r²SCAN's linear response on magnets.", "The remaining notes are on the crystal's structure and ground state.", "r²SCAN puts the magnetic metals Cr, Fe and Co too low in energy beside many of their compounds, so one that has been made can seem unstable, most of all where that element is among its competing phases.", "r²SCAN can give a metal moments that are too large, or that the real one lacks, and can choose the wrong order."], "caution": "The crystal's structure or ground state is in some doubt; see the notes after the results.", "structure": {"cell": {"a": 5.556, "c": 3.943}, "sites": [["Fe", "8h", 0.2021, 0.4046, 0], ["Al", "2a", 0, 0, 0]], "relaxed_in": "r²SCAN", "starting_structure": "a calculated one from the Alexandria database"}, "values": {"resistivity_300K_microohm_cm": null}, "ground_state": {"method": "r²SCAN", "program": "dft", "energy_above_hull_meV_per_atom": 68, "magnetic_order": "ferromagnetic"}, "notes_on_the_results": {"notes": ["No value is given. In PBEsol it has an imaginary harmonic phonon, of 4.5i meV at q = (0.67, 0.33, 0.2) in the reciprocal axes of the cell that is given. In this magnetic order the crystal may distort, or be held by its atoms' own motion, or the functional may be wrong. A mode this small can also come from too few k-points. In that phonon, Fe has 84% of the atoms' mean square displacement and Al 16%. That displacement is 100% in the plane of a and b. Of the mean square motion between Fe and its nearest neighbours (Fe and Al), 16% is along the bonds and the rest across them. The run stops at the first phonon past about 2.5i meV, so any that it hadn't reached may be more strongly imaginary. There were 2 runs, in which the phonons' mesh, the k-points and the Fermi surface's mesh stood for supercells of the following widths. At 11, 34 and 84 Å, some phonons came out imaginary between the calculated wavevectors. At 15, 30 and 120 Å, a calculated phonon was imaginary, at 4.5i meV. For the linear response, the crystal was first relaxed again in PBEsol, where its volume is 5.8% smaller. The moments within its atoms' spheres are 20% below the ground state's, and its net moment is 8.43 μB per formula unit, against the ground state's 10.17.", "The remaining notes are on the crystal's structure and ground state.", "Learned potentials relaxed some other structures of this formula and put them higher, and DFT didn't calculate them, so one may still be lower."]}, "run_times": {"this_property": ["PBEsol single point, 2 runs (5 atoms, spin-polarised): 6 s (160 k-points) and 13 s (2,048 k-points) on 4 vCPUs (AMD EPYC).", "PBEsol relaxation (5 atoms, 640 k-points, spin-polarised, 6 steps): 15 s on 4 vCPUs (AMD EPYC).", "PBEsol DFPT electron–phonon coupling with its ground state and Boltzmann resistivity, stopped early after an imaginary phonon, 2 runs (5 atoms, spin-polarised): 4.0 min (360 k-points, 45-point q-mesh) and 27 min (9×9×9 k-mesh, 3×3×3 q-mesh) on 60 vCPUs (Intel Xeon).", "Together these used 31 vCPU-hours."]}}